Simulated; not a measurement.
{"molecule": "PtHMe3", "what": "The cross section and rate for the ionisation of hydridotrimethylplatinum by electrons, with its polarisability, in the gas", "formula": "C3H10Pt", "ligands": {"Me": "methyl"}, "about": "Each species is calculated as one molecule in vacuum, in its lowest form found. Molecules are chosen to fill series, and some have never been made.", "series": ["The ions of MHMe3, in the gas", "The ions of PtMe3X, in the gas"], "method": {"structure": "The lowest form found of the neutral, a singlet, from starts that the learned potential OrbMol-v2 proposed. It was relaxed in ωB97X-D3(BJ), in PySCF.", "cross_section": "The binary-encounter-Bethe (BEB) model of Kim and Rudd (Phys. Rev. A 50, 3954), a formula with no fitted constant, on the binding and kinetic energies of Hartree–Fock orbitals from PySCF 2.15.1. Those are in def2-TZVP. The level with the largest share (99%) of the orbital that ωB97X-D3(BJ)'s ion lacks is moved to ωB97M-V's vertical ionisation energy, as is any that lies above that, and the others keep Hartree–Fock's energies, which are often too deep. The rates depend strongly on those levels, so they're rougher than the peak. It's the total over all the ions that a collision gives, but leaves out excitation followed by autoionisation. Orbitals of like energies are listed together. Atoms beyond Ne have that basis uncontracted, and SBKJC core potentials, after Huo and Kim (Chem. Phys. Lett. 319, 576). Ionisation from those cores is left out.", "on_G₀W₀'s_levels": "The same sum, on ωB97X-D3(BJ)'s orbitals in that basis, with their binding energies from PySCF's G₀W₀ (density-fitted, by analytic continuation), and with no level moved. Each estimates a band of the photoelectron spectrum, without spin–orbit coupling, though beyond about 20 eV a real band often breaks up into satellites. Levels that DFT puts deeper than 40 eV only keep DFT's energies, and are marked so. A level's make-up is Löwdin's, in the free atoms' orbitals.", "dipole_and_polarisability": "ωB97M-V without its VV10 term, in PySCF, with all electrons in x2c-TZVPPall and diffuse functions. The polarisability is the electronic part alone, from the dipole in small static fields."}, "checks_against_measurements": ["On 1 measured peak cross section of a transition metal's compound, BEB on Hartree–Fock's levels is off by 0.30 Å² (2.0%), but that is too few to judge. BEB on G₀W₀'s levels is off by 9.7%.", "The rates, and the cross sections away from the peak, aren't checked.", "On 23 measured first photoelectron bands of transition metals' compounds (mostly closed shells), G₀W₀ is off by a mean of 0.25 eV (2.6%) and at most 0.7 eV, which passes the limit of 5% that was set beforehand. Their deeper levels aren't checked.", "On 16 measured polarisabilities (of hydrides, halides, three metallocenes and OsO4), ωB97M-V is off by a mean of 0.31 Å³ (3.6%), which passes the limit of 6% that was set beforehand, as do its trends. It had no case like this one, so this counts as unchecked."], "vertical_ionisation_energy_eV": {"ωB97M-V": 8.45, "PBE0-D3(BJ)": 8.24, "r²SCAN-D4": 8.14, "B2GP-PLYP-D3(BJ)": 8.31, "CCSD(T)": 8.41}, "Hartree–Fock_orbitals_[binding_eV,kinetic_eV,electrons]": [[8.9, 27.0, 2, "moved to the ionisation energy"], [12.1, 55.6, 6], [12.6, 36.0, 2], [13.6, 46.6, 2], [14.0, 29.9, 4], [14.4, 35.5, 2], [15.3, 26.8, 2], [16.3, 30.4, 4], [16.7, 31.8, 2], [24.1, 33.1, 2], [25.6, 34.3, 4], [71.9, 63.9, 6], [122.0, 49.1, 2], [305.6, 436.0, 6]], "BEB_cross_section_Å²": {"10 eV": 0.345, "12 eV": 0.776, "15 eV": 2.21, "20 eV": 5.7, "30 eV": 10.6, "50 eV": 14.6, "70 eV": 15.4, "100 eV": 15.0, "200 eV": 11.9, "500 eV": 7.05, "1000 eV": 4.28}, "its_peak": {"eV": 74, "Å²": 15.4}, "BEB_rate_coefficient_for_Maxwellian_electrons_m³_per_s": {"kT = 2 eV": {"value": 4.9e-16, "with_the_methods'_highest_and_lowest_ionisation_energies": [4.9e-16, 5.7e-16]}, "kT = 3 eV": {"value": 3.4e-15, "with_the_methods'_highest_and_lowest_ionisation_energies": [3.4e-15, 3.8e-15]}, "kT = 5 eV": {"value": 2.1e-14, "with_the_methods'_highest_and_lowest_ionisation_energies": [2.1e-14, 2.2e-14]}, "kT = 10 eV": {"value": 1.1e-13, "with_the_methods'_highest_and_lowest_ionisation_energies": [1.1e-13, 1.1e-13]}}, "on_G₀W₀'s_levels": {"G₀W₀_levels_[binding_eV,kinetic_eV,electrons,make-up]": [[8.4, 28.2, 2, "49% C 2p, 41% H 1s"], [10.0, 58.1, 4, "78% Pt 5d"], [10.2, 59.4, 2, "80% Pt 5d"], [12.3, 31.0, 2, "64% C 2p"], [12.9, 39.1, 2, "51% Pt 5d, 26% H 1s"], [12.9, 47.4, 2, "55% Pt 5d, 36% C 2p"], [13.0, 28.9, 4, "55% C 2p, 36% H 1s"], [14.3, 27.3, 2, "59% C 2p, 38% H 1s"], [14.9, 28.8, 4, "52% C 2p, 30% H 1s"], [15.3, 29.7, 2, "50% C 2p, 27% H 1s"], [21.0, 34.0, 2, "52% C 2s, 41% H 1s"], [22.6, 35.2, 4, "53% C 2s, 38% H 1s"], [64.0, 64.5, 6, "99% Pt 5p", "DFT's"], [109.9, 50.3, 2, "97% Pt 5s", "DFT's"], [279.7, 435.6, 6, "99% C 1s", "DFT's"]], "BEB_cross_section_Å²": {"10 eV": 0.363, "12 eV": 1.3, "15 eV": 3.43, "20 eV": 7.66, "30 eV": 13.2, "50 eV": 17.3, "70 eV": 18.0, "100 eV": 17.3, "200 eV": 13.6, "500 eV": 7.96, "1000 eV": 4.82}, "its_peak": {"eV": 70, "Å²": 18.0}, "BEB_rate_coefficient_for_Maxwellian_electrons_m³_per_s": {"kT = 2 eV": 7e-16, "kT = 3 eV": 4.9e-15, "kT = 5 eV": 2.9e-14, "kT = 10 eV": 1.4e-13}, "agreement": "Its first level, at 8.37 eV, is within 1% of ωB97M-V's vertical ionisation energy without its spin–orbit shift. Its peak is 17% above that on Hartree–Fock's levels, and its rate at kT = 3 eV is 43% above theirs."}, "in_ωB97M-V": {"dipole_moment_D": 0.54, "mean_polarisability_Å³": 12.7}, "atoms_in_ωB97X-D3(BJ)_Å": "Pt 0.000 0.000 0.000; H -0.875 -0.294 -1.354; C -1.074 -1.426 0.883; H -0.979 -1.337 1.974; H -2.124 -1.387 0.567; H -0.620 -2.370 0.531; C -1.227 1.534 0.332; H -1.143 1.852 1.380; H -2.262 1.280 0.071; H -0.862 2.329 -0.343; C 1.211 0.372 1.687; H 0.630 0.515 2.616; H 1.829 1.282 1.553; H 1.915 -0.462 1.876", "run_times": ["ωB97X-D3(BJ) relaxations of a neutral species, with its vibrations, and its single points in four functionals and with spin–orbit coupling, and its ions at that structure, its Hartree–Fock orbitals and its dipole in small fields, in PySCF (14 atoms): 453 s on 8 vCPUs (AMD EPYC).", "ωB97X-D3(BJ) single points of a neutral and its cation, with the neutral's Hartree–Fock orbitals and G0W0 levels, in PySCF (14 atoms): 49 s on 4 vCPUs (AMD EPYC)."]}